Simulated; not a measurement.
{"formula": "MgGa2Te4", "space_group": "R-3m", "property": "relaxed structure and formation energy", "method": {"name": "r²SCAN+rVV10", "program": "dft", "known_error": "On layered crystals in our tests, it missed measured formation enthalpies by 0.08 eV per atom and volumes by 1.9% on average. Its competing phases and elements may have used any of our builds. Put on one zero, their energies agreed within 0.13 meV per atom in nine of ten, but about one magnetic run in fifty ended in another state."}, "notes": ["A learned potential took the relaxation's first steps, and DFT finished it. No distortion of lower symmetry was looked for, except any that an order of spins or orbitals brings, so the crystal may be unstable against one.", "The hull is built from a list of measured and predicted phases of these elements, in the same method. Most of those were relaxed by a learned potential and then loosely by DFT, which in a few left the potential's cell as it was.", "A label such as Te1 counts that element's sites, in the structure's order.", "The formation energy is relative to hcp Mg, α-Ga and trigonal Te.", "With spin–orbit coupling a gap in r²SCAN+rVV10 is usually too narrow, so it needn't be nearer the real one than the gap without."], "caution": "Some of these results are doubtful; see the notes after them.", "structure": {"cell": {"a": 4.217, "c": 41.854}, "sites": [["Mg", "3a", 0, 0, 0], ["Ga", "6c", 0, 0, 0.2365], ["Te", "6c", 0, 0, 0.1251], ["Te", "6c", 0, 0, 0.2969]], "relaxed_in": "r²SCAN+rVV10", "before_relaxation": {"source": "a guess, made by putting other elements into a known structure and scaling its cell", "space_group": "R-3m", "cell": {"a": 4.339, "c": 42.925}, "sites": [["Mg", "3a", 0, 0, 0], ["Ga", "6c", 0, 0, 0.238], ["Te", "6c", 0, 0, 0.1252], ["Te", "6c", 0, 0, 0.2999]]}}, "values": {"formation_energy_eV_per_atom": -0.546, "energy_above_hull_meV_per_atom": 27, "cohesive_energy_eV_per_atom": 3.1, "band_gap_eV": 0.27, "gap_is_direct": false, "least_direct_gap_eV": 0.29, "density_g_per_cm3": 5.21, "volume_Å3_per_atom": 30.7, "magnetic_order": "none", "formation_energy_with_spin_orbit_eV_per_atom": -0.539, "band_gap_with_spin_orbit_eV": 0.0, "states_at_fermi_level_with_spin_orbit_per_eV_per_atom": 0.009, "dimensions_of_bonding": 2, "is_polar": false, "nearest_neighbours_Å": {"Ga–Te": 2.53, "Mg–Te": 2.87}, "neighbours": {"Mg": "6 Te at 2.87 Å [MgTe₆ octahedron, angles 86 to 94°]", "Ga": "4 Te (1 at 2.53 and 3 at 2.71 Å) [GaTe₄ tetrahedron, angles 102 to 116°]", "Te1": "3 Ga at 2.71 Å", "Te2": "1 Ga at 2.53 Å and 3 Mg at 2.87 Å"}, "lowest_mixture_of_other_formulas": [{"formula": "Ga2Te3", "space_group": "Cc", "share_of_atoms": 0.714, "formation_energy_eV_per_atom": -0.382, "structure_is_from": "the Materials Project"}, {"formula": "MgTe", "space_group": "P6_3mc", "share_of_atoms": 0.286, "formation_energy_eV_per_atom": -1.029, "structure_is_from": "the Materials Project"}], "energy_above_that_mixture_meV_per_atom": 21}, "notes_on_the_results": {"notes": ["The values with spin–orbit coupling rest on a further run, with no atom moved. All the others leave it out. The states at the Fermi level that it has with the coupling are averaged over about 0.1 eV, and the mesh of k-points doesn't resolve so few.", "With a gap as narrow as this crystal's, r²SCAN+rVV10 can put the wrong valley lowest, as it does in Ge.", "Through its 6 Te, Mg shares edges with 6 Mg, and corners with 6 Ga. Through its 4 Te, Ga shares corners with 3 Mg and 6 Ga (Ga–Te–Ga 102°).", "The strongest bonds, judged by their lengths, form layers, and the shortest contact between those is Te–Te at 4.25 Å.", "The crystal lies 27 meV per atom above another structure of this formula, one built by analogy with a form of ZnGa₂Te₄, in space group I-4. That structure has a formation energy of −0.572 eV per atom and 31.9 Å³ per atom, and is listed with 7 atoms in its primitive cell. On its own mesh of k-points, that structure's gap is 1.7 eV in r²SCAN+rVV10.", "No moments survive from a start with parallel spins.", "The band gap is indirect, from a point near k = (0, 0.09, 0.44) to Γ. At their nearest, the two edges' k-points lie 0.17 Å⁻¹ apart. The least direct gap lies at Γ. Here k is in the reciprocal axes of the conventional cell.", "With spin–orbit coupling any gap is at most 0.05 eV.", "In r²SCAN+rVV10, a gap as narrow as this crystal's is often half the real one, or less."]}, "run_times": {"relaxation_and_ground_state": ["The learned potential PET-MAD, first guess at the structure, which DFT may not use (7 atoms): 13 s on 4 vCPUs (Intel Xeon).", "r²SCAN+rVV10 single point, 4 runs (7 atoms): from 6 s (100 k-points, light settings) to 10 s (100 k-points, spin-polarised, light settings) on 4 vCPUs (AMD EPYC), summing to 31 s.", "r²SCAN+rVV10 relaxation (7 atoms, 100 k-points, 9 steps): 22 s on 4 vCPUs (AMD EPYC).", "r²SCAN+rVV10 relaxation (7 atoms, 196 k-points, 2 steps): 7 s on 16 vCPUs (AMD EPYC).", "r²SCAN+rVV10 single point with band energies (7 atoms, 121 k-points, bands at 89 k-points): 8 s on 16 vCPUs (AMD EPYC).", "r²SCAN+rVV10 single point with band energies (7 atoms, 121 k-points, bands at 14 k-points): 9 s on 4 vCPUs (AMD EPYC).", "r²SCAN+rVV10+SOC single point with band energies (7 atoms, 100 k-points, bands at 8 k-points): 8 s on 16 vCPUs (AMD EPYC).", "r²SCAN+rVV10+SOC single point with density of states (7 atoms, 100 k-points, 800-point k-mesh for the density of states): 48 s on 16 vCPUs (AMD EPYC).", "Together these used 24 vCPU-minutes."]}}